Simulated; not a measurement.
{"formula": "RhPdCu3", "space_group": "Cm", "property": "plasma frequency and Fermi velocity", "method": {"name": "r²SCAN", "program": "The DFT code and BoltzTraP2 26.3.1", "known_error": "In our tests on 28 metals, its plasma frequencies missed the measured ones by 13% in the median and were mostly too high, most of all in the magnets Fe and FeSn, at 1.7 and 2.6 times the measured."}, "notes": ["BoltzTraP2 interpolated the bands from 11080 irreducible k-points. The sums over the Fermi surface are at 300 K, without spin–orbit coupling. The plasma frequency is Drude's, unscreened. All electrons are taken to have one mean free path λ, which isn't calculated. Correlations that make electrons heavier are left out."], "structure": {"cell": {"a": 13.705, "b": 2.689, "c": 7.167, "beta": 105.29}, "sites": [["Rh", "2a", 0, 0, 0], ["Rh", "2a", 0.4006, 0, 0.7041], ["Pd", "2a", 0.1962, 0, 0.6047], ["Pd", "2a", 0.7981, 0, 0.3782], ["Cu", "2a", 0.1936, 0, 0.085], ["Cu", "2a", 0.4021, 0, 0.1945], ["Cu", "2a", 0.5979, 0, 0.3006], ["Cu", "2a", 0.5974, 0, 0.7972], ["Cu", "2a", 0.7983, 0, 0.9118], ["Cu", "2a", 0.9981, 0, 0.4932]], "relaxed_in": "r²SCAN", "starting_structure": "a calculated one from the Alexandria database"}, "values": {"plasma_frequency_eV": 4.16, "rms_fermi_velocity_1e5_m_per_s": 3.59, "resistivity_times_mean_free_path_1e-16_ohm_m2": 11.7, "lowest_plasma_frequency_eV": 3.23, "highest_plasma_frequency_eV": 5.08, "resistivity_times_mean_free_path_along_best_axis_1e-16_ohm_m2": 7.77, "resistivity_times_mean_free_path_along_worst_axis_1e-16_ohm_m2": 17.3}, "ground_state": {"method": "r²SCAN", "program": "dft", "energy_above_hull_meV_per_atom": 69, "magnetic_order": "none"}, "notes_on_the_results": {"notes": ["The plasma frequency is 5.08 eV along b, 3.95 at 18° from [10−1] and 3.23 at 17° from [101], with a root mean square of 4.16. On their own k-mesh, these sums have 0.65 states per eV and atom at the Fermi level.", "The resistivity times λ is 7.77 × 10⁻¹⁶ Ω m² along b, 14.2 at 24° from [10−1] and 17.3 at 11° from [101], with a harmonic mean of 11.7."]}, "run_times": {"this_property": ["r²SCAN single point with band energies, 29 runs (10 atoms, 400 k-points): from 15 s (bands at 176 k-points) to 69 s (bands at 665 k-points) on 16 vCPUs, summing to 17 min.", "BoltzTraP2, band interpolation and Boltzmann transport, 3 runs (10 atoms, 10 bands): from 5 s (176 irreducible k-points) to 11 s (1,231 irreducible k-points) on 4 vCPUs (Intel Xeon), summing to 22 s.", "BoltzTraP2, band interpolation and Boltzmann transport, 2 runs (10 atoms, 10 bands): 2.0 min (3,988 irreducible k-points) and 5.9 min (11,080 irreducible k-points) on 32 vCPUs.", "Together these used 8.8 vCPU-hours."]}}